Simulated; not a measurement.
{"formula": "Sc8P3Se4", "space_group": "C2/m", "property": "orbital make-up of the electronic states", "method": {"name": "r²SCAN, with Löwdin's projections of the states", "program": "our DFT code", "known_error": "In our tests on 61 crystals, our DFT code and VASP agreed within 0.05 eV on a centre and 1 point on a share nine times in ten, but another choice of orbitals often changes a share by 10 to 60% of itself, and typically moves a centre by 0.1 eV, or by 0.3 for an early metal's d and 0.7 for a metal's p."}, "notes": ["Our DFT code projects the states on free atoms' orbitals, made orthogonal by Löwdin's method, and our own script averages over energy, so counts and shares are approximate.", "A shell's centre is the mean energy of the middle 80% of its filled states, over all its element's atoms, and its marks are the means around their 10% and 90% points. Its count includes its share of the bonds, so a formally empty shell has one too.", "Energies are from the Fermi level, and states are counted down to −17 eV. A shell may have gaps between its marks, so its centre is a mean and needn't be a level. Weight in a distant band can pull a mark far out, and the centre too.", "Densities of states are of both spins, and are converged to about 5%, except beside narrow peaks and in dips. Those at the Fermi level are averaged over about 0.1 eV, so beside a steep edge they take in its tail.", "The rest of the states lies in shells that aren't named, such as most elements' outer s, or in no orbital, as between the atoms. Most metals' empty p shells aren't projected on, so their neighbours' counts and shares take in part of that weight.", "The d shell of Sc is wide enough to take in part of the neighbours' states, so its weight in the filled states and at the Fermi level can be too high.", "These states are calculated without spin–orbit coupling, which would split Se 4p."], "values": {"filled_shells": {"Sc 3d": {"electrons_per_atom": 1.9, "centre_eV": -2.94, "lower_mark_eV": null, "upper_mark_eV": -0.3}, "P 3p": {"electrons_per_atom": 4.1, "centre_eV": -3.44, "lower_mark_eV": -5.3, "upper_mark_eV": -2.4}, "Se 4p": {"electrons_per_atom": 4.7, "centre_eV": -5.06, "lower_mark_eV": -6.2, "upper_mark_eV": -3.5}}, "states_at_the_fermi_level_per_eV_per_atom": 0.45, "mean_states_per_eV_per_atom_in_ranges_from_the_fermi_level": {"−1.5 to 0 eV": 0.31, "−0.3 to 0 eV": 0.45, "0 to 0.3 eV": 0.37, "0 to 1.5 eV": 0.79}, "shares_at_the_fermi_level_percent": {"Sc 3d": 85, "Se 4p": 3, "P 3p": 3, "the rest": 8}, "states_at_the_fermi_level_per_eV_per_atom_of_its_element": {"Sc 3d": 0.73, "P 3p": 0.071, "Se 4p": 0.055}}, "structure": {"cell": {"a": 10.675, "b": 10.697, "c": 7.55, "beta": 134.88}, "sites": [["Sc", "4g", 0, 0.2406, 0], ["Sc", "4h", 0, 0.2478, 0.5], ["Sc", "4i", 0.2389, 0, 0.4868], ["Sc", "4i", 0.2398, 0, 0.9974], ["P", "2a", 0, 0, 0], ["P", "4f", 0.25, 0.25, 0.5], ["Se", "2b", 0, 0.5, 0], ["Se", "2d", 0, 0.5, 0.5], ["Se", "4e", 0.25, 0.25, 0]], "relaxed_in": "r²SCAN", "starting_structure": "a calculated one from the Alexandria database"}, "ground_state": {"method": "r²SCAN", "program": "our DFT code", "energy_above_hull_meV_per_atom": 64, "magnetic_order": "none"}, "notes_on_the_results": {"notes": ["Part of Sc 3d lies far down, among the s bands, which pull its lower mark down to −8.0 eV, so that isn't given as a value.", "Within 1.5 eV of the Fermi level the density of states, per eV and atom and averaged over about 0.1 eV, is highest (1.39) at the upper end of that range. Within 1.5 eV of the Fermi level it is lowest (0.026) at the lower end of that range."]}, "run_times": {"this_property": ["Our DFT code, r²SCAN single point with density of states (15 atoms, 252 k-points, 1,452-point k-mesh for the density of states): 65 s on 16 vCPUs (AMD EPYC)."]}}